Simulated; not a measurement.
{"formula": "Zn2TeS", "space_group": "Cm", "property": "point defect", "of": {"defect": "N on Te's site", "site": ["Te", "2a", 0.4256, 0, 0.7915]}, "method": {"name": "r²SCAN supercell at one k-point, searched from several starting structures in PBEsol, corrected for its size, and set against HSE06's band edges", "program": "VASP 6.6.1, with our DFT code for the band edges and the permittivity, and pydefect 0.10.1 for the correction", "known_error": "Twenty-four acceptors' levels were 0.26 eV from measured ones on average, and mostly too deep; formation energies were 0.5 eV off for Schottky and Frenkel pairs, nearly all in halides, and a like calculation of neutral oxygen vacancies was 0.8 eV off."}, "notes": ["Only the nearest neighbours are listed, so longer bonds may be left out.", "The remaining notes are on the crystal's structure and ground state.", "The gap in r²SCAN is typically 20 to 30% too narrow, by our tests."], "caution": "Some of these results are doubtful; see the notes after them.", "structure": {"cell": {"a": 13.464, "b": 4.078, "c": 7.037, "beta": 100.39}, "sites": [["Zn", "2a", 0, 0, 0], ["Zn", "2a", 0.2278, 0, 0.748], ["Zn", "2a", 0.4718, 0, 0.4433], ["Zn", "2a", 0.7437, 0, 0.2031], ["Te", "2a", 0.4256, 0, 0.7915], ["Te", "2a", 0.6692, 0, 0.5256], ["S", "2a", 0.1784, 0, 0.0482], ["S", "2a", 0.921, 0, 0.275]], "relaxed_in": "r²SCAN", "starting_structure": "a calculated one from the Alexandria database"}, "values": {"host_band_gap_eV": 2.1, "stable_charges": [0, -1], "transition_levels": [{"charges": "0/-1", "above_valence_band_eV": 0.05, "below_conduction_band_eV": 2.06, "kind": "shallow acceptor"}], "formation_energy_with_fermi_level_at_valence_band_top_eV": {"0": 2.63, "-1": 2.67}, "formation_energy_with_fermi_level_in_mid_gap_eV": 1.62, "growth_for_these_energies": {"favours_the_defect": "most", "chemical_potentials_from_elements_at_0_K_eV": {"N": -1.03, "Te": -1.14}, "in_equilibrium_with": ["the phases into which the crystal would decompose, in its place", "N₂ gas at 1000 K and 1 bar", "elemental Zn", "solid ZnTe from the Materials Project"]}}, "ground_state": {"method": "r²SCAN", "program": "our DFT code", "energy_above_hull_meV_per_atom": 50, "magnetic_order": "none"}, "notes_on_the_results": {"notes": ["Charges from +1 to −1 were calculated, in a supercell of 48 atoms whose images lie 10.7 Å apart. There, at one mean-value k-point, away from Γ, VASP relaxed ten defect structures with PBEsol, and then, with r²SCAN, the best at each charge that the defect held. A relaxation stops, often at its first step in the second functional, once it is predicted to gain under 4 meV more in the first or 8 meV in the second, and that gain is counted. One that runs out of steps may have up to 50 meV left. The size correction (after Kumagai and Oba) uses a static permittivity of 9.8 to 10.2 by axis. Of two sites it is on the one that is lowest at a charge of −1, by 0.01 eV in PBEsol. Its other charges were started only there, and on another site its levels may differ.", "Aligned by the mean electrostatic potential, HSE06's valence-band top lies 0.29 eV below r²SCAN's, and its conduction-band bottom 0.19 eV above r²SCAN's, whose gap is 1.62 eV with the supercell's settings. These values leave out spin–orbit coupling, which narrows the ground state's gap by 0.10 eV. Unless it is said below, a deep level stays put while those edges move, so its depth changes by that edge's shift.", "The level (0/−1) is shallow: no deeper state of its hole was found by a search that began in PBEsol, and a hydrogen-like model with a calculated band mass of 0.34 free-electron masses binds it by roughly 0.046 eV.", "At a charge of −1, it has 4 Zn at 1.99 Å, where Te had 4 Zn at 2.60 to 2.63 Å.", "These energies put the crystal 50 meV per atom above its competing phases of other formulas, so it is taken as level with them, which narrows the chemical potentials' range or fixes them.", "With the Fermi level at the valence-band top, the formation energy is 4.05 eV at a charge of +1. By these runs that charge is never stable, and in a larger cell the defect may not keep it.", "N₂ is taken as no richer than at 1000 K and 1 bar, and all else is at 0 K. No growth is in equilibrium with so unstable a crystal. Its own atoms' chemical potentials are on average 0.05 eV higher than those that are used, and one element's may be many times that, which would shift the formation energies, but not the levels."]}, "run_times": {"this_property": ["Our DFT code, r²SCAN single point (8 atoms, 60 k-points): 5 s on 4 vCPUs (Intel Xeon 6975P-C).", "Our DFT code, HSE06 single point with band energies (8 atoms, 64 k-points, bands at 1 k-point): 79 s on 16 vCPUs (AMD EPYC).", "Our DFT code, r²SCAN single point with band energies (8 atoms, 96 k-points, bands at 4 k-points): 18 s on 4 vCPUs (Intel Xeon Platinum 8488C).", "Our DFT code, r²SCAN DFPT Γ-point phonons, permittivity and Born charges with their ground state (8 atoms, 80 k-points, 640-point k-mesh for the density and further k-points of its own for the field's response): 95 s on 16 vCPUs (AMD EPYC).", "pydefect, finite-size charge corrections, 9 runs: 2 to 3 s each on 4 vCPUs (AMD EPYC), summing to 20 s.", "Its runs, timed or not, include those on the perfect crystal, and any on an element, but not those behind its hull of competing phases."]}}